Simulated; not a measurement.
{"formula": "SrMoO4", "space_group": "I4_1/a", "property": "surface energy and band edges", "of": {"face": "(1 0 1)", "termination": "Sr, with O at 0.15 Å beneath it as cut"}, "method": {"name": "r²SCAN on a slab, with HSE06 for the band edges that are marked so", "program": "dft", "known_error": "In our tests on ten faces, ionisation energies were on average 0.4 eV off in HSE06 and 0.8 in r²SCAN, and up to 1.1 and 1.7 too low (MgO), and seven faces' affinities 0.3 and 0.4 eV off on average, and up to 0.9 and 1.2; the surface energy is untested."}, "notes": ["The cut breaks 16.9 Sr–O (2.58 to 2.61 Å) bonds per nm², for the two new faces together.", "The slab is bare and stoichiometric. A learned potential (PET-OMat) chose its cut and starting positions, from which r²SCAN relaxed it, with its middle held. A reconstruction may have been missed.", "The remaining notes are on the crystal's structure and ground state.", "In a wide-gap oxide of Ti, V, Nb, Ta, Mo or W, the gap in r²SCAN is typically 0 to 15% below the measured edge of absorption, by our tests."], "caution": "The crystal's structure or ground state is in some doubt; see the notes after the results.", "values": {"surface_energy_J_per_m2": 0.65, "ionisation_energy_eV": 6.03, "electron_affinity_eV": 1.87, "ionisation_energy_hse06_eV": 6.79, "electron_affinity_hse06_eV": 1.55, "gap_at_face_eV": 4.16, "tensile_surface_stress_averaged_over_directions_N_per_m": -0.1, "outer_atoms_move_out_from_slab_middle_A": {"Sr": -0.28}}, "structure": {"origin_choice": 2, "cell": {"a": 5.411, "c": 11.987}, "sites": [["Sr", "4a", 0, 0.25, 0.125], ["Mo", "4b", 0, 0.25, 0.625], ["O", "16f", 0.138, 0.0137, 0.7065]], "relaxed_in": "r²SCAN", "starting_structure": "a measured one from the Crystallography Open Database", "slab": {"atoms": 60, "thickness_A": 24.7, "surface_cell": {"a": 5.41, "b": 7.11, "gamma": 112.4}}}, "ground_state": {"method": "r²SCAN", "program": "dft", "energy_above_hull_meV_per_atom": 0, "magnetic_order": "none"}, "notes_on_the_results": {"notes": ["Another cut of this face gives 0.77 J/m².", "The remaining notes are on the crystal's structure and ground state.", "Learned potentials relaxed some other structures of this formula and put them higher, and DFT didn't calculate them, so one may still be lower."]}, "run_times": {"this_property": ["The learned potential PET-OMat, first guess at the structure, which DFT may not use (12 atoms): 10 s on 4 vCPUs (Intel Xeon).", "The learned potential PET-OMat, screening and relaxations of candidate slabs, 3 runs (at most 128 atoms): from 94 s (1 face) to 11 min (13 faces) on 16 vCPUs (AMD EPYC), summing to 15 min.", "r²SCAN relaxation in a fixed cell, 8 runs (9 k-points, cell with vacuum): from 15 s (24 atoms, 5 steps) to 2.2 min (48 atoms, 4 steps) on 16 vCPUs, summing to 7.8 min.", "r²SCAN single point, 7 runs: from 4 s (12 atoms, 60 k-points) to 17 s (36 atoms, 6 k-points, cell with vacuum) on 4 vCPUs (AMD EPYC), summing to 69 s.", "r²SCAN single point, 8 runs (cell with vacuum): from 10 s (36 atoms, 16 k-points) to 50 s (72 atoms, 9 k-points) on 16 vCPUs, summing to 3.2 min.", "r²SCAN single point with band energies, 4 runs (cell with vacuum): from 24 s (36 atoms, 16 k-points, bands at 38 k-points) to 2.3 min (60 atoms, 12 k-points, bands at 29 k-points) on 16 vCPUs, summing to 5.0 min.", "r²SCAN single point with band energies, 2 runs (12 atoms, bands at 1 k-point): 2 s (32 k-points) and 3 s (4×4×4 k-mesh) on 4 vCPUs (AMD EPYC).", "HSE06 single point with band energies (12 atoms, 32 k-points, bands at 1 k-point): 29 s on 16 vCPUs (AMD EPYC).", "HSE06 single point, 4 runs (cell with vacuum): from 79 s (24 atoms, 9 k-points) to 15 min (36 atoms, 6 k-points) on 16 vCPUs, summing to 25 min.", "Together these used 15 vCPU-hours.", "These runs were for 4 cuts of its faces together."]}}